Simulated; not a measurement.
{"formula": "TiO", "space_group": "P-62m", "property": "surface energy and work function", "of": {"face": "(1 0 -1 0)", "termination": "O, with Ti at 0.26 Å beneath it as cut"}, "method": {"name": "r²SCAN on a slab", "program": "dft", "known_error": "In our r²SCAN tests, work functions were 0.2 eV too low on average and up to 0.7 (37 faces of 16 crystals), and five elements' mean surface energies within 21% of measurement; compounds' are untested."}, "notes": ["The surface stress is rough: in our test on one face of a metal, it went from 0.8 to 1.9 N/m with the mesh and the thickness.", "The cut breaks 28.0 Ti–O (2.10 Å) and 14.0 Ti–Ti (2.87 Å) bonds per nm², for the two new faces together.", "In r²SCAN+U (U = 1.4 eV on Ti) the crystal is a metal. Here it's relaxed and cut without the U, since our slabs can't be started from the orbitals that it fills with one. The slab's d or f electrons may still have settled in other orbitals than the crystal's, which isn't checked directly.", "The slab's atoms weren't shaken in DFT, so any distortion that orders the orbitals at the face may have been missed. In our tests with a U on six faces whose ions have a choice of orbitals, shaking lowered two surface energies, by 12 and 23%.", "The slab is bare and stoichiometric. A learned potential (PET-OMat) chose its cut and starting positions, from which r²SCAN relaxed it. A reconstruction may have been missed, and no other thickness was tried."], "values": {"surface_energy_J_per_m2": 2.21, "work_function_eV": 3.97, "tensile_surface_stress_averaged_over_directions_N_per_m": -1.5, "outer_atoms_move_out_from_slab_middle_A": {"O": 0.1}}, "measured": ["Measured on TiO (phase not stated): work function 4.7 eV (photoemission spectroscopy)."], "structure": {"cell": {"a": 4.979, "c": 2.866}, "sites": [["Ti", "1a", 0, 0, 0], ["Ti", "2d", "1/3", "2/3", 0.5], ["O", "3f", 0.3942, 0, 0]], "relaxed_in": "r²SCAN", "starting_structure": "a calculated one from the Materials Project", "slab": {"atoms": 24, "thickness_A": 17.2, "surface_cell": {"a": 2.87, "b": 4.98, "gamma": 90.0}}}, "ground_state": {"method": "r²SCAN", "program": "dft", "energy_above_hull_meV_per_atom": 0, "magnetic_order": "none"}, "notes_on_the_results": {"notes": ["Another cut of this face gives 2.29 J/m²."]}, "run_times": {"this_property": ["The learned potential PET-OMat, first guess at the structure, which DFT may not use (6 atoms): 8 s on 4 vCPUs (AMD EPYC).", "The learned potential PET-OMat, screening and relaxations of candidate slabs, 3 runs (at most 112 atoms): from 41 s (1 face) to 3.0 min (11 faces) on 16 vCPUs (AMD EPYC), summing to 4.7 min.", "r²SCAN relaxation in a fixed cell, 4 runs (cell with vacuum): from 2.2 min (30 atoms, 65 k-points, 5 steps) to 10 min (48 atoms, 52 k-points, 6 steps) on 16 vCPUs, summing to 18 min.", "r²SCAN single point, 5 runs: from 49 s (24 atoms, 209 k-points, cell with vacuum) to 3.2 min (48 atoms, 114 k-points, cell with vacuum) on 16 vCPUs (AMD EPYC), summing to 7.2 min.", "r²SCAN single point, 3 runs (6 atoms): from 56 s (3,388 k-points) to 60 s (3,591 k-points) on 4 vCPUs (AMD EPYC), summing to 2.9 min.", "Together these used 8.1 vCPU-hours.", "These runs were for 4 cuts of its faces together."]}}